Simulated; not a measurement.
{"formula": "YFeO3", "space_group": "Pnma", "property": "relaxed structure and ground state", "method": {"name": "RPBE", "program": "dft", "in_general": "The crystal is relaxed with density functional theory in a plane-wave PAW code, using RPBE, a GGA functional, with spin. DFT starts from a learned potential's guess (PET-MAD or PET-OMat) where that lies near the starting structure, and from the starting structure too where the guess goes far. A few collinear magnetic orders are tried wherever a moment survives, and the relaxation keeps the starting symmetry unless such an order lowers it. All this is at 0 K, for perfectly ordered crystals, without zero-point energy, spin–orbit coupling, a Hubbard U or long-range dispersion forces."}, "values": {"volume_Å3_per_atom": 11.76, "density_g_per_cm3": 5.44, "formation_energy_eV_per_atom": -2.269, "band_gap_eV": 0.76, "least_direct_gap_eV": 0.76, "magnetic_order": "antiferromagnetic", "net_spin_moment_μB_per_formula_unit": 0.0, "largest_atomic_spin_moment_μB": 3.61}, "structure": {"cell": {"a": 5.688, "b": 7.75, "c": 5.337}, "sites": [["Y", "4c", 0.0712, 0.25, 0.4794], ["Fe", "4a", 0, 0, 0], ["O", "4c", 0.4571, 0.25, 0.6164], ["O", "8d", 0.194, 0.5599, 0.6945]], "relaxed_in": "RPBE", "starting_structure": "a measured one from the Crystallography Open Database", "before_relaxation": {"space_group": "Pnma", "cell": {"a": 5.588, "b": 7.595, "c": 5.274}, "sites": [["Y", "4c", 0.0685, 0.25, 0.4821], ["Fe", "4a", 0, 0, 0], ["O", "4c", 0.4603, 0.25, 0.6104], ["O", "8d", 0.1954, 0.5567, 0.6922]]}}, "measured": ["Measured at an unlisted temperature: a = 5.588 Å, b = 7.595 Å and c = 5.274 Å (Acta Crystallographica B, 1995; COD 2101386). The relaxed volume is 5.1% larger. In the measured cell, the relaxed fractional coordinates put every atom within 0.04 Å of its measured place."], "notes_on_the_results": {"notes": ["Relaxed YFeO₃: space group Pnma, 20 atoms in the primitive cell, 11.76 Å³ per atom, 5.44 g/cm³", "Neighbours: Y has 8 O at 2.25 to 2.75 Å [1 more O at 3.25 Å]. Fe has 6 O (2 at 2.02, 2 at 2.05 and 2 at 2.08 Å) [FeO₆ octahedron]. O1 has 2 Fe at 2.05 Å and 2 Y at 2.25 and 2.31 Å. O2 has 2 Fe at 2.02 and 2.08 Å (144° apart) and 3 Y (1 at 2.30, 1 at 2.50 and 1 at 2.75 Å). The shortest Y–Fe distance is 3.12 Å, Y–Y 3.75 Å and Fe–Fe 3.88 Å.", "Formation energy: −2.269 eV per atom, from hcp Y (space group P6_3/mmc), ferromagnetic bcc Fe (space group Im-3m) and O₂ molecules.", "Magnetism: antiferromagnetic, with no net moment. Spins are opposed in all of the Fe–Fe pairs at 3.88 Å and in all at 3.90 Å. The spins form alternating (110) layers, 2.3 Å apart. The pairs that O bridges at over 140° are Fe–O–Fe at 3.88 Å (142°) and 3.90 Å (144°), all opposed. The moments within atomic spheres, whose radii are about 0.4 of each atom's shortest bond and so grow with it, are Fe ±3.61 μB.", "This is the lowest state found from 25 collinear starts. On one structure close to the final one, rougher runs with fewer k-points give the states these energies in meV per Fe, by the share of Fe–Fe pairs that are opposed: this order (all at 3.88 Å and all at 3.90 Å), −285; none at 3.88 Å and all at 3.90 Å, −199; half at 3.88 Å and half at 3.90 Å, −141; none at 3.88 Å and half at 3.90 Å, −98; parallel, 0. With each relaxed and with the full k-points, this state lies 252 meV per Fe below parallel spins. The list leaves out further states, from −87 up. In the list, the state at 0 is a metal.", "Band gap (RPBE): 0.76 eV, direct, at the zone-boundary point k = (0, 0.5, 0.5). Here k is in the reciprocal axes of the conventional cell."]}, "run_times": {"this_calculation": ["RPBE single point, 17 runs: from 6 s (20 atoms, 72 k-points, light settings) to 55 s (40 atoms, 36 k-points, spin-polarised, light settings) on 4 vCPUs (AMD EPYC), summing to 5.6 min.", "RPBE single point, 16 runs (spin-polarised): from 9 s (40 atoms, 36 k-points, light settings) to 29 s (20 atoms, 420 k-points) on 16 vCPUs, summing to 4.5 min.", "RPBE relaxation, 4 runs (spin-polarised): from 82 s (20 atoms, 72 k-points, 8 steps) to 4.1 min (40 atoms, 100 k-points, 11 steps) on 16 vCPUs (AMD EPYC), summing to 8.9 min.", "RPBE single point with band energies, 2 runs (20 atoms, 180 k-points, spin-polarised): 15 s (bands at 39 k-points) and 21 s (bands at 165 k-points) on 16 vCPUs (AMD EPYC).", "Together these used 4.1 vCPU-hours."]}}